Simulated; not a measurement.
{"formula": "AgAl3As2Se2", "space_group": "P-4m2", "property": "point defect", "of": {"defect": "interstitial H"}, "method": {"name": "r²SCAN supercell at one k-point, searched from several starting structures in PBEsol, corrected for its size, and set against HSE06's band edges", "program": "VASP 6.6.1, with our DFT code for the band edges and the permittivity, and pydefect 0.10.1 for the correction", "known_error": "Hydrogen's levels were 0.07 eV from measured ones on average in eight semiconductors; formation energies were 0.5 eV off for Schottky and Frenkel pairs, nearly all in halides, and a like calculation of neutral oxygen vacancies was 0.8 eV off."}, "notes": ["Charges from +1 to −1 were calculated, in a supercell of 64 atoms whose images lie 11.3 Å apart. There, at one mean-value k-point, away from Γ, VASP relaxed twelve defect structures with PBEsol, and then, with r²SCAN, the best at each charge that the defect held. A relaxation stops, often at its first step in the second functional, once it is predicted to gain under 4 meV more in the first or 8 meV in the second, and that gain is counted. One that runs out of steps may have up to 50 meV left. The size correction (after Kumagai and Oba) uses a static permittivity of 8.9 to 9.4 by axis.", "H₂ is taken as no richer than at 1000 K and 1 bar, and all else is at 0 K.", "Only its likeliest places were calculated, so a lower one may have been missed. Only the nearest neighbours are listed, so longer bonds may be left out.", "The remaining notes are on the crystal's structure and ground state.", "r²SCAN puts Cu's and Ag's filled d levels too high, so such a compound's gap is typically 0.6 to 1.1 eV too narrow, and can close."], "values": {"host_band_gap_eV": 2.06, "stable_charges": [1, -1], "transition_levels": [{"charges": "+1/-1", "above_valence_band_eV": 0.99, "below_conduction_band_eV": 1.07}], "formation_energy_with_fermi_level_at_valence_band_top_eV": {"+1": 0.86, "-1": 2.85}, "formation_energy_with_fermi_level_in_mid_gap_eV": 1.82, "growth_for_these_energies": {"favours_the_defect": "most", "chemical_potentials_from_elements_at_0_K_eV": {"H": -0.71}, "in_equilibrium_with": ["H₂ gas at 1000 K and 1 bar"]}}, "structure": {"cell": {"a": 3.989, "c": 11.963}, "sites": [["Ag", "1a", 0, 0, 0], ["Al", "1d", 0, 0, 0.5], ["Al", "2f", 0.5, 0.5, 0.2622], ["As", "2g", 0, 0.5, 0.3806], ["Se", "2g", 0, 0.5, 0.8536]], "relaxed_in": "r²SCAN", "starting_structure": "a calculated one, made by putting other elements into a structure from the Materials Project or the Crystallography Open Database and relaxing it with the learned potential PET-OMat"}, "ground_state": {"method": "r²SCAN", "program": "our DFT code", "energy_above_hull_meV_per_atom": 18, "magnetic_order": "none"}, "notes_on_the_results": {"notes": ["Aligned by the mean electrostatic potential, HSE06's valence-band top lies 0.34 eV below r²SCAN's, and its conduction-band bottom 0.08 eV above r²SCAN's, whose gap is 1.64 eV with the supercell's settings. Unless it is said below, a deep level stays put while those edges move, so its depth changes by that edge's shift.", "The level (+1/−1) takes more than one electron at once (negative U), and there the charge 0 lies 0.86 eV higher by a hydrogen-like estimate.", "At a charge of +1, it has 1 Se at 1.49 Å, and one Ag atom has moved 0.9 Å away from it. At a charge of −1, it has 2 Al at 1.79 to 1.85 Å."]}, "run_times": {"this_property": ["Our DFT code, r²SCAN single point (8 atoms, 50 k-points): 8 s on 4 vCPUs (AMD EPYC).", "Our DFT code, HSE06 single point with band energies (8 atoms, 50 k-points, bands at 2 k-points): 29 s on 16 vCPUs (AMD EPYC).", "Our DFT code, r²SCAN single point with band energies (8 atoms, 150 k-points, bands at 4 k-points): 11 s on 4 vCPUs (AMD EPYC).", "Our DFT code, r²SCAN DFPT Γ-point phonons, permittivity and Born charges with their ground state (8 atoms, 100 k-points, further k-points of its own for the field's response): 30 s on 16 vCPUs (AMD EPYC).", "pydefect, finite-size charge corrections, 12 runs: 2 to 5 s each on 4 vCPUs (AMD EPYC), summing to 36 s.", "Its runs, timed or not, include those on the perfect crystal, and any on an element, but not those behind its hull of competing phases."]}}